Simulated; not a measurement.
{"formula": "C13H8AgF3N4O3S2", "space_group": "P-1", "property": "electric field gradients and quadrupole couplings", "method": {"name": "r²SCAN+rVV10", "program": "dft", "known_error": "In our tests on 74 crystals, 83 quadrupole couplings of various elements lay typically 10% from the measured ones, and within 25% four times in five, though small ones can be far off."}, "notes": ["The gradients are for atoms at rest. Vzz is the tensor's principal value of largest size. A coupling is the size of eQVzz/h, for the isotope's tabulated quadrupole moment Q (Stone, IAEA, INDC(NDS)-0833, 2021). A site's number counts its element's sites in the structure's order.", "Our tests had no ²H, and no ¹⁴N in a molecule. Where water or a CH₃, NH₃ or NH₄ group turns, a measured coupling is an average, and can be far smaller.", "The remaining notes are on the crystal's structure and ground state.", "r²SCAN+rVV10 puts Cu's and Ag's filled d levels too high, so such a compound's gap is typically 0.6 to 1.1 eV too narrow, and can close."], "caution": "Some of these results are doubtful; see the notes after them.", "structure": {"cell": {"a": 6.378, "b": 10.561, "c": 11.235, "alpha": 83.86, "beta": 90.35, "gamma": 85.07}, "sites": [["Ag", "1a", 0, 0, 0], ["Ag", "1g", 0, 0.5, 0.5], ["C", "2i", 0.0931, 0.2794, 0.0857], ["C", "2i", 0.2196, 0.636, 0.8269], ["C", "2i", 0.2346, 0.091, 0.5802], ["C", "2i", 0.2689, 0.512, 0.2744], ["C", "2i", 0.2981, 0.2181, 0.0592], ["C", "2i", 0.386, 0.2355, 0.9455], ["C", "2i", 0.3903, 0.9148, 0.8767], ["C", "2i", 0.3944, 0.5987, 0.7521], ["C", "2i", 0.3968, 0.6461, 0.6313], ["C", "2i", 0.4144, 0.1408, 0.1493], ["C", "2i", 0.4164, 0.8242, 0.0728], ["C", "2i", 0.4308, 0.3875, 0.4361], ["C", "2i", 0.4345, 0.4829, 0.2004], ["O", "2i", 0.0283, 0.1186, 0.7767], ["O", "2i", 0.1322, 0.7777, 0.4111], ["O", "2i", 0.1747, 0.3068, 0.6739], ["N", "2i", 0.0318, 0.6476, 0.9917], ["N", "2i", 0.2083, 0.6, 0.9422], ["N", "2i", 0.2652, 0.4645, 0.3903], ["N", "2i", 0.3053, 0.8984, 0.9856], ["H", "2i", 0.1321, 0.5734, 0.2401], ["H", "2i", 0.27, 0.7096, 0.5879], ["H", "2i", 0.3011, 0.2926, 0.8719], ["H", "2i", 0.2963, 0.9761, 0.8099], ["H", "2i", 0.3426, 0.8135, 0.1596], ["H", "2i", 0.3551, 0.1221, 0.2391], ["H", "2i", 0.4264, 0.5208, 0.1069], ["H", "2i", 0.423, 0.3513, 0.5297], ["S", "2i", 0.0057, 0.7358, 0.7711], ["S", "2i", 0.0551, 0.1967, 0.6638], ["F", "2i", 0.1733, 0.9726, 0.588], ["F", "2i", 0.2393, 0.1356, 0.4641], ["F", "2i", 0.4319, 0.0837, 0.6242]], "relaxed_in": "r²SCAN+rVV10", "starting_structure": "a measured one from the Crystallography Open Database"}, "values": {"sites": {"Ag1": {"Vzz_1e21_V_per_m2": -22.6, "asymmetry": 0.57}, "Ag2": {"Vzz_1e21_V_per_m2": -23.2, "asymmetry": 0.54}, "C1": {"Vzz_1e21_V_per_m2": -2.3, "asymmetry": 0.04}, "C2": {"Vzz_1e21_V_per_m2": -2.38, "asymmetry": 0.04}, "C3": {"Vzz_1e21_V_per_m2": -4.01, "asymmetry": 0.02}, "C4": {"Vzz_1e21_V_per_m2": 3.12, "asymmetry": 0.9}, "C5": {"Vzz_1e21_V_per_m2": 3.05, "asymmetry": 0.59}, "C6": {"Vzz_1e21_V_per_m2": 3.17, "asymmetry": 0.31}, "C7": {"Vzz_1e21_V_per_m2": 3.24, "asymmetry": 0.88}, "C8": {"Vzz_1e21_V_per_m2": 3.03, "asymmetry": 0.63}, "C9": {"Vzz_1e21_V_per_m2": 3.06, "asymmetry": 0.17}, "C10": {"Vzz_1e21_V_per_m2": 2.68, "asymmetry": 0.19}, "C11": {"Vzz_1e21_V_per_m2": 3.16, "asymmetry": 0.88}, "C12": {"Vzz_1e21_V_per_m2": 3.26, "asymmetry": 0.86}, "C13": {"Vzz_1e21_V_per_m2": 3.16, "asymmetry": 0.28}, "O1": {"Vzz_1e21_V_per_m2": 12.3, "asymmetry": 0.31, "isotope": "17O", "quadrupole_coupling_size_MHz": 7.6, "highest_NQR_line_MHz": 2.24}, "O2": {"Vzz_1e21_V_per_m2": 11.5, "asymmetry": 0.32, "isotope": "17O", "quadrupole_coupling_size_MHz": 7.15, "highest_NQR_line_MHz": 2.1}, "O3": {"Vzz_1e21_V_per_m2": 11.9, "asymmetry": 0.27, "isotope": "17O", "quadrupole_coupling_size_MHz": 7.34, "highest_NQR_line_MHz": 2.17}, "N1": {"Vzz_1e21_V_per_m2": -9.73, "asymmetry": 0.24, "Vzz_axis": "at 47° to its shortest bond (to C)", "isotope": "14N", "quadrupole_coupling_size_MHz": 4.81, "highest_NQR_line_MHz": 3.9}, "N2": {"Vzz_1e21_V_per_m2": -9.65, "asymmetry": 0.26, "Vzz_axis": "at 47° to its shortest bond (to C)", "isotope": "14N", "quadrupole_coupling_size_MHz": 4.77, "highest_NQR_line_MHz": 3.89}, "N3": {"Vzz_1e21_V_per_m2": -6.15, "asymmetry": 0.19, "Vzz_axis": "at 59° to its shortest bond (to C)", "isotope": "14N", "quadrupole_coupling_size_MHz": 3.04, "highest_NQR_line_MHz": 2.42}, "N4": {"Vzz_1e21_V_per_m2": -6.2, "asymmetry": 0.2, "Vzz_axis": "at 58° to its shortest bond (to C)", "isotope": "14N", "quadrupole_coupling_size_MHz": 3.06, "highest_NQR_line_MHz": 2.45}, "H1": {"Vzz_1e21_V_per_m2": 2.73, "asymmetry": 0.06, "isotope": "2H", "quadrupole_coupling_size_MHz": 0.189, "highest_NQR_line_MHz": 0.144}, "H2": {"Vzz_1e21_V_per_m2": 2.72, "asymmetry": 0.07, "isotope": "2H", "quadrupole_coupling_size_MHz": 0.188, "highest_NQR_line_MHz": 0.145}, "H3": {"Vzz_1e21_V_per_m2": 2.75, "asymmetry": 0.05, "isotope": "2H", "quadrupole_coupling_size_MHz": 0.19, "highest_NQR_line_MHz": 0.145}, "H4": {"Vzz_1e21_V_per_m2": 2.77, "asymmetry": 0.08, "isotope": "2H", "quadrupole_coupling_size_MHz": 0.191, "highest_NQR_line_MHz": 0.147}, "H5": {"Vzz_1e21_V_per_m2": 2.74, "asymmetry": 0.06, "isotope": "2H", "quadrupole_coupling_size_MHz": 0.189, "highest_NQR_line_MHz": 0.145}, "H6": {"Vzz_1e21_V_per_m2": 2.82, "asymmetry": 0.09, "isotope": "2H", "quadrupole_coupling_size_MHz": 0.195, "highest_NQR_line_MHz": 0.151}, "H7": {"Vzz_1e21_V_per_m2": 2.73, "asymmetry": 0.05, "isotope": "2H", "quadrupole_coupling_size_MHz": 0.189, "highest_NQR_line_MHz": 0.144}, "H8": {"Vzz_1e21_V_per_m2": 2.72, "asymmetry": 0.05, "isotope": "2H", "quadrupole_coupling_size_MHz": 0.188, "highest_NQR_line_MHz": 0.143}, "S1": {"Vzz_1e21_V_per_m2": 13.7, "asymmetry": 0.45, "isotope": "33S", "quadrupole_coupling_size_MHz": 23.0, "highest_NQR_line_MHz": 11.9}, "S2": {"Vzz_1e21_V_per_m2": 2.78, "asymmetry": 0.29, "isotope": "33S", "quadrupole_coupling_size_MHz": 4.66, "highest_NQR_line_MHz": 2.36}, "F1": {"Vzz_1e21_V_per_m2": 27.3, "asymmetry": 0.02}, "F2": {"Vzz_1e21_V_per_m2": 27.3, "asymmetry": 0.02}, "F3": {"Vzz_1e21_V_per_m2": 27.1, "asymmetry": 0.02}}}, "ground_state": {"method": "r²SCAN+rVV10", "program": "dft", "energy_above_hull_meV_per_atom": 316, "magnetic_order": "none"}, "notes_on_the_results": {"notes": ["By Löwdin's projections, N1's p orbital along the axis of Vzz holds 1.55 electrons, and the two across it 1.08 each on average; N2's p orbital along the axis of Vzz holds 1.54 electrons, and the two across it 1.09 each on average; N4's p orbital along the axis of Vzz holds 1.55 electrons, and the two across it 1.20 each on average. These counts move charge from anions to cations, so they compare only between sites with like neighbours, and to about 0.03 electron. In our tests such counts followed large changes of a gradient, but not always those of about 10%.", "Where the asymmetry is near 1, Vzz's sign and axis say little.", "The remaining notes are on the crystal's structure and ground state.", "Its volume ends 6% smaller than in the measured structure from which it began. The calculation leaves out thermal and zero-point expansion."]}, "run_times": {"this_property": ["r²SCAN+rVV10 single point with electric field gradients (68 atoms, 60 k-points): 44 s on 16 vCPUs (AMD EPYC).", "r²SCAN+rVV10 single point (68 atoms, 60 k-points): 68 s on 16 vCPUs (AMD EPYC).", "Together these used 30 vCPU-minutes."]}}